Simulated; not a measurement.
{"formula": "AgSc(SeO4)2", "space_group": "R-3", "property": "orbital make-up of the electronic states", "method": {"name": "r²SCAN, with Löwdin's projections of the states", "program": "our DFT code", "known_error": "In our tests on 61 crystals, our DFT code and VASP agreed within 0.05 eV on a centre and 1 point on a share nine times in ten, but another choice of orbitals often changes a share by 10 to 60% of itself, and typically moves a centre by 0.1 eV, or by 0.3 for an early metal's d and 0.7 for a metal's p."}, "notes": ["Our DFT code projects the states on free atoms' orbitals, made orthogonal by Löwdin's method, and our own script averages over energy, so counts and shares are approximate.", "A shell's centre is the mean energy of the middle 80% of its filled states, over all its element's atoms, and its marks are the means around their 10% and 90% points. Its count includes its share of the bonds, so a formally empty shell has one too.", "What a shell has below the lowest energy that is counted, as in the 2s bands of N, O and F, is left out, so its count can be short.", "Energies are from the valence-band top, and states are counted down to −12 eV. A shell may have gaps between its marks, so its centre is a mean and needn't be a level. Weight in a distant band can pull a mark far out, and the centre too.", "The shares of the highest filled and the lowest empty state are means over any states that are degenerate with them. Those within 0.3 eV can differ, since a flatter band nearby can outweigh that state.", "The d shell of Sc is wide enough to take in part of the neighbours' states, so its weight in the filled states can be too high.", "These states are calculated without spin–orbit coupling, which would split Se 4p.", "The remaining notes are on the crystal's structure and ground state.", "r²SCAN puts Cu's and Ag's filled d levels too high, so such a compound's gap is typically 0.8 to 1.5 eV too narrow, and can close."], "caution": "Some of these results are doubtful; see the notes after them.", "structure": {"cell": {"a": 5.018, "c": 21.956}, "sites": [["Ag", "3a", 0, 0, 0], ["Sc", "3b", 0, 0, 0.5], ["Se", "6c", 0, 0, 0.2497], ["O", "6c", 0, 0, 0.3233], ["O", "18f", 0.0179, 0.3642, 0.8902]], "relaxed_in": "r²SCAN", "starting_structure": "a calculated one from the Alexandria database"}, "values": {"filled_shells": {"Ag 4d": {"electrons_per_atom": 10.0, "centre_eV": -0.72, "lower_mark_eV": -1.7, "upper_mark_eV": -0.2}, "Sc 3d": {"electrons_per_atom": 1.1, "centre_eV": -3.56, "lower_mark_eV": -7.4, "upper_mark_eV": -1.2}, "Se 4p": {"electrons_per_atom": 1.4, "centre_eV": -5.77, "lower_mark_eV": -6.4, "upper_mark_eV": -3.8}, "O 2p": {"electrons_per_atom": 4.9, "centre_eV": -2.62, "lower_mark_eV": -6.3, "upper_mark_eV": -0.7}}, "shares_within_0.3_eV_of_the_valence_band_top_percent": {"Ag 4d": 51, "O 2p": 47, "Se 4p": 1, "the rest": 1}, "shares_within_0.3_eV_of_the_conduction_band_bottom_percent": {"O 2p": 14, "Sc 3d": 1, "the rest": 85}, "shares_of_the_highest_filled_state_percent": {"O 2p": 55, "Ag 4d": 43, "Se 4p": 1, "the rest": 1}, "shares_of_the_lowest_empty_state_percent": {"O 2p": 12, "the rest": 88}}, "ground_state": {"method": "r²SCAN", "program": "our DFT code", "energy_above_hull_meV_per_atom": 43, "magnetic_order": "none"}, "notes_on_the_results": {"notes": ["The rest of the states lies in shells that aren't named, such as most elements' outer s, or in no orbital, as between the atoms. At the conduction-band bottom it is so large that the named shells are a poor description. Most metals' empty p shells aren't projected on, so their neighbours' counts and shares take in part of that weight."]}, "run_times": {"this_property": ["Our DFT code, r²SCAN single point with density of states (12 atoms, 6×6×6 k-mesh, 13×13×13 k-mesh for the density of states): 12 s on 16 vCPUs (AMD EPYC)."]}}